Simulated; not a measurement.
{"formula": "YB3O6", "space_group": "Ibam", "property": "point defect", "of": {"defect": "F on O's site", "site": ["O", "8j", 0.0664, 0.1588, 0]}, "method": {"name": "r²SCAN supercell at one k-point, searched from several starting structures in PBEsol, corrected for its size, and set against HSE06's band edges", "program": "VASP 6.6.1, with our DFT code for the band edges and the permittivity, and pydefect 0.10.1 for the correction"}, "notes": ["Charges from +1 to −1 were calculated, in a supercell of 80 atoms whose images lie 9.8 Å apart. There, at one mean-value k-point, away from Γ, VASP relaxed twelve defect structures with PBEsol, and then, with r²SCAN, the best at each charge that the defect held. A relaxation stops, often at its first step in the second functional, once it is predicted to gain under 4 meV more in the first or 8 meV in the second, and that gain is counted. One that runs out of steps may have up to 50 meV left. The size correction (after Kumagai and Oba) uses a static permittivity of 7.4 to 8.9 by axis. Of three sites it is on the one that is lowest at a charge of +1, by 0.34 and 0.34 eV in PBEsol. Its other charges were started only there, and on another site its levels may differ.", "The remaining notes are on the crystal's structure and ground state.", "The gap in r²SCAN is typically 20 to 30% too narrow, by our tests."], "caution": "Some of these results are doubtful; see the notes after them.", "structure": {"cell": {"a": 6.062, "b": 8.327, "c": 7.759}, "sites": [["Y", "4a", 0, 0, 0.25], ["B", "4b", 0.5, 0, 0.25], ["B", "8j", 0.1199, 0.3142, 0], ["O", "8j", 0.0664, 0.1588, 0], ["O", "16k", 0.1529, 0.3997, 0.1519]], "relaxed_in": "r²SCAN", "starting_structure": "a calculated one from the Materials Project"}, "values": {"host_band_gap_eV": 6.93, "stable_charges": [1, -1], "transition_levels": [{"charges": "+1/-1", "above_valence_band_eV": 4.57, "below_conduction_band_eV": 2.36}], "formation_energy_with_fermi_level_at_valence_band_top_eV": {"+1": -2.47, "0": 2.55, "-1": 6.67}, "formation_energy_with_fermi_level_in_mid_gap_eV": 1.0, "growth_for_these_energies": {"favours_the_defect": "most", "chemical_potentials_from_elements_at_0_K_eV": {"F": -4.55, "O": -4.13}, "in_equilibrium_with": ["solid YBO₃ from the Materials Project", "solid YB₅O₉ from the Materials Project", "solid B₆O from the Materials Project", "solid YF₃ from the Materials Project"]}, "capture_of_a_carrier": {"charge_before": -1, "captures": "hole", "zero_phonon_line_eV": 4.12, "relaxation_energy_eV": 2.37, "mean_phonon_energy_meV": 90, "huang_rhys_factor": 26.2, "classical_barrier_to_nonradiative_capture_eV": 0.32, "emission_peak_if_radiative_eV": 1.75, "emission_width_at_300_K_eV": 1.12}}, "ground_state": {"method": "r²SCAN", "program": "our DFT code", "energy_above_hull_meV_per_atom": 0, "magnetic_order": "none"}, "notes_on_the_results": {"notes": ["Aligned by the mean electrostatic potential, HSE06's valence-band top lies 0.90 eV below r²SCAN's, and its conduction-band bottom 0.40 eV above r²SCAN's, whose gap is 5.63 eV with the supercell's settings. Unless it is said below, a deep level stays put while those edges move, so its depth changes by that edge's shift.", "The level (+1/−1) takes more than one electron at once (negative U), and there the charge 0 lies 0.45 eV higher.", "At a charge of +1, it has 1 B at 1.42 Å, where O had 1 B at 1.33 Å. At a charge of −1, it has 1 B at 1.58 Å, where O had 1 B at 1.33 Å, and lies 0.5 Å off the site.", "At a charge of −1 the defect can capture a hole from the valence-band top, which frees 4.12 eV. The atoms then move, by 3.1 amu^½ Å in mass-weighted distance, and give 2.37 eV to phonons, so the emission peaks at 1.75 eV. Of that relaxation, 0.40 eV is the correction for the cell's size, mostly for the ions' polarisation beyond it. The motion and its forces are only those within the cell. By the forces that set off that motion, the phonons' mean energy is 90 meV, and so the Huang–Rhys factor is 26. That makes the band 1.09 eV wide at half its height in the cold, and 1.12 eV at 300 K. The two states' parabolas cross 0.32 eV up, which is the classical barrier to capture without light. Any error in HSE06's gap passes into these energies. This capture is at the level (0/−1), 4.12 eV above the valence-band top and 2.81 eV below the conduction-band bottom. That isn't among the levels above, since the state at a charge of 0 misses being stable by 0.45 eV where it comes nearest. In that state, with one unpaired electron and 51% of the atoms' spin on one B, it has 1 B at 1.49 Å, where O had 1 B at 1.33 Å, and lies 0.4 Å off the site. Stiff modes rule the phonons' mean energy, so the Huang–Rhys factor is a lower bound. The hole is taken from its band's edge, though by this method it first traps itself in this crystal, by 0.52 eV, which would lower the zero-phonon line by as much. In our tests in GaN, this method's emission peaks were 0.15 to 0.9 eV too low.", "F₂ and O₂ are taken as no richer than at 1000 K and 1 bar, and all else is at 0 K. With the Fermi level less than 2.47 eV above the valence-band top, or less than 0.25 eV below the conduction-band bottom, its energy is below zero, so it would form until it had pushed the Fermi level back.", "Only the nearest neighbours are listed, so longer bonds may be left out. HSE06 often makes so wide a gap too narrow, by a few tenths of an eV or, in the widest, by over 2 eV, so levels may lie further from one edge or both than is given, and one just inside the true gap may be missed. The edges' error also passes into the formation energies of charged states, and of those with a shallow or localised carrier.", "Another form of this crystal is 1 meV per atom lower, so this one may be unstable to a distortion that this supercell can't hold.", "The remaining notes are on the crystal's structure and ground state.", "The crystal's relaxation began in space group C2/c with 20 atoms in the primitive cell, and ended within 0.03 Å of the higher symmetry of space group Ibam."], "on_the_method": {"known_error": "Twenty donors' levels were 0.15 eV from measured ones on average, but the seven deeper than 0.1 eV were 0.4 off and the worst 1.4; formation energies were 0.5 eV off for Schottky and Frenkel pairs, nearly all in halides, and a like calculation of neutral oxygen vacancies was 0.8 eV off."}}, "run_times": {"this_property": ["Our DFT code, r²SCAN single point (20 atoms, 45 k-points): 13 s on 4 vCPUs (Intel Xeon).", "Our DFT code, r²SCAN single point (20 atoms, 6×6×6 k-mesh): 7 s on 16 vCPUs (AMD EPYC).", "Our DFT code, HSE06 single point with band energies (20 atoms, 3×3×3 k-mesh, bands at 1 k-point): 21 s on 16 vCPUs (AMD EPYC).", "Our DFT code, r²SCAN single point with band energies (20 atoms, 100 k-points, bands at 4 k-points): 10 s on 4 vCPUs (Intel Xeon).", "Our DFT code, r²SCAN DFPT Γ-point phonons, permittivity and Born charges with their ground state (20 atoms, 45 k-points, further k-points of its own for the field's response): 19 s on 16 vCPUs (AMD EPYC).", "pydefect, finite-size charge corrections, 12 runs: 2 to 3 s each on 4 vCPUs (AMD EPYC), summing to 31 s.", "Its runs, timed or not, include those on the perfect crystal, and any on an element, but not those behind its hull of competing phases."]}}